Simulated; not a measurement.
{"property": "hyperfine couplings of a paramagnetic defect, as ESR and ENDOR would see them", "host": "β-Si₃N₄", "formula": "Si3N4", "defect": "Cr on a site of Si", "symbol": "Cr_Si", "charge": -1, "spin_S": "3/2", "method": "Every coupling is calculated by DFT, and not measured, in the plane-wave PAW program VASP 6.6.1 (a patched build), with the tensors as in Szász, Hornos, Marsman and Gali (Phys. Rev. B 88, 075202). Each is under its method's name: the screened hybrid HSE06; DD-PBE0, an unscreened hybrid with a share of 1/ε∞ = 0.248 of exact exchange (with ε∞ from r²SCAN in our DFT code); the meta-GGA r²SCAN; or the GGA PBEsol. With less exact exchange a trapped carrier tends to spread further. The cell has 168 sites, on r²SCAN's lattice from our DFT code, with the Γ point alone, a cutoff of 400 eV and the PAW files Cr_pv, N and Si_GW. The starting structure and the spin came from an earlier search over sites, shapes and spins, in r²SCAN and HSE06 in our DFT code. HSE06 relaxed it at that spin, aiming at forces under 0.05 eV/Å. Each method was then made self-consistent at that one structure and spin, from HSE06's orbitals. The contact term includes VASP's perturbative term for the core's polarisation at Cr and N, which VASP finds with a GGA's potential in every method. It leaves out the frozen core's polarisation at Si. No zero-field splitting is given, since this method can't give one for spins on heavier atoms or on separate anions. The calculation is scalar-relativistic, with no spin–orbit coupling, and so has no g shift and no orbital term. It has no vibrations either. Nuclear spins, moments and abundances are from EasySpin's table, after Stone (IAEA INDC(NDS)-0658 and 0650).", "lab_check": "For transition-metal guests' own nuclei, the method missed its check against 28 measured couplings: HSE06's median error in a coupling's size was 39%, with 8 within 30%. DD-PBE0's was 39%, r²SCAN's 51% and PBEsol's 48%. Even the 16 d³ and d⁵ ions of V to Fe, which have little orbital moment, were all too small in size in HSE06, by 30 to 57%. The 5 d⁷ and d⁸ ions of Co, Ni and Cu, whose orbital term is left out, were all too large, by 15 to 216%. For nuclei other than transition-metal guests' own, the method passed its check against 73 measured couplings of 45 centres: HSE06's median error in a coupling's size was 7%, with 65 within 30%. DD-PBE0's was 7%, r²SCAN's 10% and PBEsol's 19%. HSE06's median error in 16 measured quadrupole couplings' sizes was 8%, and 58 of 71 centres had the point group of their source's model. Signs weren't checked, and many of the measured values were read from abstracts or from others' tables. Another 8 measured centres have no finished calculation.", "known_error": "In tests in HSE06 on a few centres, the largest coupling of the atom with the most spin changed by up to 7% in a cell twice as large (5 centres, in SiC, AlN, Si₃N₄ and HfO₂), by up to 3% with a higher cutoff and finer grids (9 centres), and by under 1% when relaxed further (10). In the first two of those tests, weaker couplings changed by up to 11% and 6%. All of those were at the Γ point. For five more centres in smaller cells of InGaZnO₄, In₂O₃ and ZnO, three of them at a mean-value point, the higher cutoff and finer grids changed none by over 4%. In narrower gaps the spin reaches further, and the errors are larger: for Se⁺ in Si, in PBEsol, 512 sites on a mesh changed the nearest Si's coupling by about 20%, and a weaker one by over a factor of two. Each PAW file was tested on a few small radicals or free ions, against all-electron X2C in PySCF in the same functional, with the coupling's operator by our own code. Each isotope below has VASP's error in a for the worst test with s-like spin, and for the worst with pure p or d spin, whose a comes from polarisation alone, where there was such a test. Those errors are percentages of the all-electron HSE06 value, and a positive one lies on the side away from zero. With p or d spin, much of r²SCAN's and PBEsol's difference from HSE06 in a is this error in the core's treatment, so b and the atoms' spins compare the functionals more fairly. The field gradients weren't tested in that way. Quadrupole couplings of B, Zn, Ga, Ge and In may be somewhat off. Searching 47 defects again, with three times the random moves, found a state that was over 0.1 eV lower at 5 of their 154 stable charges (3%), all in oxides.", "definitions": "Couplings are for H = S·A·I, with the state's whole spin S, and include the sign of the isotope's magnetic moment. The isotropic part a is the contact term. The axial part b is half of the dipolar principal value of largest size, so an axial tensor has a + 2b along its axis and a − b across it. At g = 2, 28.0 MHz splits a line by 1 mT. Vzz is the electric field gradient's principal value of largest size, and η is |Vxx − Vyy|/|Vzz|. In the methods other than HSE06, b and Vzz are from the principal values whose axes lie nearest to HSE06's. An atom's spin is the net spin, in electrons, of all the space that is nearer to it than to any other atom, so a vacancy's is shared among its neighbours. The parts by angular momentum are those within its PAW sphere, which misses much of a diffuse orbital and can take in some of a neighbour's. Places are in Å from the defect's middle. They and the axes are in the Cartesian frame of the primitive cell below. A small v is a vacancy.", "notes": ["Spin lies in the d shell of Cr. Except in high-spin d⁵ and octahedral d³, the missing orbital term can change its couplings by up to a factor of three, or even their sign."], "structure_in_HSE06": {"in_words": "One Cr lies on a 4-fold site of Si, with 4 N at 1.89 to 1.91 Å.", "atoms_as_element_x_y_z_spin": ["Cr 0.00 0.00 0.00 2.72", "N 1.74 -0.73 0.00 0.02", "N 0.33 1.87 0.00 0.03", "N -0.79 -0.50 -1.67 0.05", "N -0.79 -0.50 1.67 0.05"]}, "spin_on_all_atoms_by_element": {"HSE06": {"Cr": 2.72, "N": 0.18, "Si": 0.1}, "DD-PBE0": {"Cr": 2.72, "N": 0.19, "Si": 0.1}, "r²SCAN": {"Cr": 2.65, "N": 0.23, "Si": 0.12}, "PBEsol": {"Cr": 2.56, "N": 0.28, "Si": 0.15}}, "isotopes": {"⁵³Cr": {"I": "3/2", "γ/2π_MHz/T": -2.411, "Q_barn": -0.15, "natural_abundance_percent": 9.501, "tests_on_radicals": {"with pure d spin": {"all_electron_a_in_HSE06_MHz": 62.9, "VASP's_error_percent": {"HSE06": 1, "r²SCAN": 27, "PBEsol": 7}}}}, "²⁹Si": {"I": "1/2", "γ/2π_MHz/T": -8.465, "natural_abundance_percent": 4.6832, "tests_on_radicals": {"with s-like spin": {"all_electron_a_in_HSE06_MHz": -416, "VASP's_error_percent": {"HSE06": 1, "r²SCAN": -5, "PBEsol": 2}}, "with pure p spin": {"all_electron_a_in_HSE06_MHz": -145, "VASP's_error_percent": {"HSE06": 3, "r²SCAN": -15, "PBEsol": 8}}, "VASP's_error_in_b_in_HSE06_percent": -1}}, "¹⁴N": {"I": "1", "γ/2π_MHz/T": 3.078, "Q_barn": 0.02044, "natural_abundance_percent": 99.632, "tests_on_radicals": {"with s-like spin": {"all_electron_a_in_HSE06_MHz": 127, "VASP's_error_percent": {"HSE06": 2, "r²SCAN": 13, "PBEsol": 5}}, "with pure p spin": {"all_electron_a_in_HSE06_MHz": 26.2, "VASP's_error_percent": {"HSE06": 6, "r²SCAN": 67, "PBEsol": 22}}, "VASP's_error_in_b_in_HSE06_percent": 3}}}, "about_the_shells": "No symmetry was imposed on the runs. The approximate point group has those of the crystal's operations that keep the nearby atoms within 0.07 Å (0.2 Å in a flexible network, if its bonds match), and the main spins and their couplings within 15%, in HSE06 or on a mesh if one was run. Spins and tensors are averaged over it, since the supercell and its k-point often have less symmetry than the defect. Where they split like nuclei by more than that, the group found is too low. A shell is the nuclei of one element that lie about as far from the defect's middle and whose principal values match within about 5% of the largest, by symmetry or by chance. Its values are their mean, and its place, neighbours and axis are those of one of them. Only the defect's own atoms, those with the most spin and the most strongly coupled are given, and none that lies nearly as close to the defect's image in the next cell. The values are for one frozen structure, whose spin can be gathered on fewer atoms than ESR finds. A real centre that hops or tunnels between like distortions shows their average, and one on another of the host's sites may differ.", "approximate_point_group": "Cs", "shells": [{"nucleus": "⁵³Cr", "count": 1, "role": "the defect's own and the one with the most spin in HSE06", "place_Å": "0.00 0.00 0.00", "neighbours": "4 N at 1.89 to 1.91 Å", "spin_on_each_atom": {"HSE06": 2.719, "DD-PBE0": 2.716, "r²SCAN": 2.652, "PBEsol": 2.564}, "spin_in_its_sphere_in_HSE06": {"s": 0.022, "p": 0.038, "d": 2.645}, "isotropic_a_MHz": {"HSE06": 22.6, "DD-PBE0": 22.8, "r²SCAN": 18.6, "PBEsol": 19.9}, "core's_part_of_a_in_HSE06_MHz": 49.8, "axial_b_MHz": {"HSE06": 5.6, "DD-PBE0": 5.61, "r²SCAN": 4.97, "PBEsol": 5.76}, "principal_values_in_HSE06_MHz": [33.8, 17.9, 16.1], "axis_of_b_in_HSE06": "-0.50 0.86 0.00", "quadrupole_coupling_eQVzz/h_MHz": {"HSE06": 32.3, "DD-PBE0": 32.4, "r²SCAN": 31.0, "PBEsol": 33.6}, "η_in_HSE06": 0.93}, {"nucleus": "²⁹Si", "count": 2, "place_Å": "2.53 -1.13 1.46", "from_the_nearest_atom_with_the_most_spin_Å": 3.13, "neighbours": "4 N at 1.70 to 1.75 Å", "spin_on_each_atom": {"HSE06": 0.008, "DD-PBE0": 0.008, "r²SCAN": 0.01, "PBEsol": 0.011}, "spin_in_its_sphere_in_HSE06": {"s": 0.003, "p": 0.004, "d": 0.001}, "isotropic_a_MHz": {"HSE06": -10.1, "DD-PBE0": -10.2, "r²SCAN": -12.1, "PBEsol": -13.8}, "axial_b_MHz": {"HSE06": -0.88, "DD-PBE0": -0.88, "r²SCAN": -0.89, "PBEsol": -0.88}, "principal_values_in_HSE06_MHz": [-11.9, -9.35, -9.12], "axis_of_b_in_HSE06": "0.69 -0.38 0.62"}, {"nucleus": "²⁹Si", "count": 2, "place_Å": "0.10 0.02 2.97", "from_the_nearest_atom_with_the_most_spin_Å": 2.97, "neighbours": "4 N at 1.66 to 1.74 Å", "spin_on_each_atom": {"HSE06": 0.02, "DD-PBE0": 0.02, "r²SCAN": 0.023, "PBEsol": 0.029}, "spin_in_its_sphere_in_HSE06": {"s": 0.002, "p": 0.005, "d": 0.006}, "isotropic_a_MHz": {"HSE06": -6.37, "DD-PBE0": -6.4, "r²SCAN": -7.52, "PBEsol": -9.0}, "axial_b_MHz": {"HSE06": 0.47, "DD-PBE0": 0.47, "r²SCAN": 0.51, "PBEsol": 0.55}, "principal_values_in_HSE06_MHz": [-7.25, -6.42, -5.44]}, {"nucleus": "²⁹Si", "count": 1, "place_Å": "-1.06 2.81 0.00", "from_the_nearest_atom_with_the_most_spin_Å": 3.01, "neighbours": "4 N at 1.68 to 1.75 Å", "spin_on_each_atom": {"HSE06": 0.006, "DD-PBE0": 0.006, "r²SCAN": 0.007, "PBEsol": 0.008}, "spin_in_its_sphere_in_HSE06": {"s": 0.002, "p": 0.003, "d": 0.002}, "isotropic_a_MHz": {"HSE06": -5.42, "DD-PBE0": -5.46, "r²SCAN": -6.67, "PBEsol": -6.88}, "axial_b_MHz": {"HSE06": -0.7, "DD-PBE0": -0.7, "r²SCAN": -0.69, "PBEsol": -0.62}, "principal_values_in_HSE06_MHz": [-6.83, -4.91, -4.52], "axis_of_b_in_HSE06": "-0.51 0.86 0.00"}, {"nucleus": "²⁹Si", "count": 1, "place_Å": "1.91 2.44 0.00", "from_the_nearest_atom_with_the_most_spin_Å": 3.1, "neighbours": "4 N at 1.68 to 1.74 Å", "spin_on_each_atom": {"HSE06": 0.011, "DD-PBE0": 0.011, "r²SCAN": 0.013, "PBEsol": 0.016}, "spin_in_its_sphere_in_HSE06": {"s": 0.002, "p": 0.004, "d": 0.003}, "isotropic_a_MHz": {"HSE06": -4.67, "DD-PBE0": -4.69, "r²SCAN": -5.82, "PBEsol": -5.31}, "axial_b_MHz": {"HSE06": -0.6, "DD-PBE0": -0.6, "r²SCAN": -0.58, "PBEsol": -0.5}, "principal_values_in_HSE06_MHz": [-5.87, -4.4, -3.73], "axis_of_b_in_HSE06": "0.75 0.67 0.00"}, {"nucleus": "¹⁴N", "count": 1, "place_Å": "0.33 1.87 0.00", "from_the_nearest_atom_with_the_most_spin_Å": 1.89, "neighbours": "2 Si at 1.68 Å and 1 Cr at 1.89 Å", "spin_on_each_atom": {"HSE06": 0.027, "DD-PBE0": 0.028, "r²SCAN": 0.038, "PBEsol": 0.047}, "spin_in_its_sphere_in_HSE06": {"s": -0.005, "p": -0.006}, "isotropic_a_MHz": {"HSE06": -4.47, "DD-PBE0": -4.44, "r²SCAN": -3.06, "PBEsol": -4.01}, "core's_part_of_a_in_HSE06_MHz": -0.03, "axial_b_MHz": {"HSE06": 0.74, "DD-PBE0": 0.74, "r²SCAN": 0.76, "PBEsol": 0.79}, "principal_values_in_HSE06_MHz": [-5.66, -4.78, -2.99], "axis_of_b_in_HSE06": "0.00 0.00 1.00", "quadrupole_coupling_eQVzz/h_MHz": {"HSE06": -1.85, "DD-PBE0": -1.86, "r²SCAN": -1.83, "PBEsol": -1.71}, "η_in_HSE06": 0.25}, {"nucleus": "¹⁴N", "count": 1, "place_Å": "1.74 -0.73 0.00", "from_the_nearest_atom_with_the_most_spin_Å": 1.89, "neighbours": "2 Si at 1.70 Å and 1 Cr at 1.89 Å", "spin_on_each_atom": {"HSE06": 0.021, "DD-PBE0": 0.022, "r²SCAN": 0.031, "PBEsol": 0.034}, "spin_in_its_sphere_in_HSE06": {"s": -0.005, "p": -0.01}, "isotropic_a_MHz": {"HSE06": -5.05, "DD-PBE0": -5.0, "r²SCAN": -3.58, "PBEsol": -4.67}, "core's_part_of_a_in_HSE06_MHz": 0.07, "axial_b_MHz": {"HSE06": -0.28, "DD-PBE0": -0.28, "r²SCAN": -0.27, "PBEsol": -0.29}, "principal_values_in_HSE06_MHz": [-5.62, -4.91, -4.62], "axis_of_b_in_HSE06": "0.88 -0.48 0.00", "quadrupole_coupling_eQVzz/h_MHz": {"HSE06": -1.59, "DD-PBE0": -1.59, "r²SCAN": -1.53, "PBEsol": -1.34}, "η_in_HSE06": 0.46}, {"nucleus": "²⁹Si", "count": 2, "place_Å": "-2.13 -1.50 -1.50", "from_the_nearest_atom_with_the_most_spin_Å": 3.0, "neighbours": "4 N at 1.68 to 1.76 Å", "spin_on_each_atom": {"HSE06": 0.007, "DD-PBE0": 0.007, "r²SCAN": 0.008, "PBEsol": 0.012}, "spin_in_its_sphere_in_HSE06": {"s": 0.001, "p": 0.002, "d": 0.002}, "isotropic_a_MHz": {"HSE06": -3.14, "DD-PBE0": -3.18, "r²SCAN": -4.31, "PBEsol": -6.79}, "axial_b_MHz": {"HSE06": -0.75, "DD-PBE0": -0.75, "r²SCAN": -0.76, "PBEsol": -0.75}, "principal_values_in_HSE06_MHz": [-4.64, -2.59, -2.2], "axis_of_b_in_HSE06": "0.74 0.43 0.52"}], "agreement_between_methods": {"about": "Each is against HSE06. The overlap is 1 − Σ|s − s′|/Σ(|s| + |s′|) over all atoms, and is 1 where their spins are the same. The counts and the mean are over the shells above that have a principal value of 5 MHz or more in HSE06, and the mean is of the changes' sizes, in the principal value whose axis lies nearest to that of HSE06's largest. DD-PBE0 has nearly HSE06's share of exact exchange in this host, so their agreement is little test.", "DD-PBE0": {"overlap_of_the_atoms'_spins": 1.0, "shells_with_the_same_sign_of_a": "7 of 7", "same_strongest_shell": true, "mean_change_in_the_largest_principal_value_percent": 1}, "r²SCAN": {"overlap_of_the_atoms'_spins": 0.98, "shells_with_the_same_sign_of_a": "7 of 7", "same_strongest_shell": true, "mean_change_in_the_largest_principal_value_percent": 20}, "PBEsol": {"overlap_of_the_atoms'_spins": 0.95, "shells_with_the_same_sign_of_a": "7 of 7", "same_strongest_shell": true, "mean_change_in_the_largest_principal_value_percent": 16}}, "host_crystal": {"space_group": "P6_3/m", "primitive_cell_Å": ["0.0000 0.0000 -2.9061", "3.8027 -6.5865 0.0000", "-7.6055 0.0000 0.0000"], "supercell_matrix": [[0, 2, 1], [0, 1, -1], [-4, -1, 0]], "nearest_image_Å": 13.2}, "run_times": ["a rough start in PBEsol or PBEsol+U, an HSE06 relaxation, and the couplings in HSE06 and then in the three other methods, in VASP (168 atoms): 3,009 s on 16 vCPUs (AMD EPYC)."]}